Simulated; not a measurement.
{"formula": "NiScIO6", "space_group": "P-31c", "property": "effective masses", "method": {"name": "r²SCAN without spin–orbit coupling or phonons, as the bare bands' conductivity masses, averaged over each edge's carriers at 300 K", "program": "The DFT code and BoltzTraP2 26.3.1", "known_error": "We have no test on magnets or on bands as narrow as its holes', whose masses depend strongly on the functional, and whose real carriers often hop as small polarons."}, "notes": ["A carrier's mass is the harmonic mean over directions.", "The distance to the next band is the least at one k-point, among the states within 0.1 eV of the edge.", "The moments are held in their order, which a real crystal may have lost at 300 K. Another order, even of nearly the same energy, can halve or double a heavy mass.", "The remaining notes are on the crystal's structure and ground state.", "r²SCAN can choose the wrong magnetic order, or give one to a crystal that really has none."], "caution": "The crystal's structure or ground state is in some doubt; see the notes after the results.", "values": {"electron_mass_mₑ": 2.2, "electron_masses_by_direction_mₑ": {"in the ab plane": 2.4, "along c": 1.9}, "electron_density_of_states_mass_mₑ": 1.9, "effective_density_of_conduction_states_at_300_K_per_cm3": 6.7e+19, "conduction_bottom_at": "Γ", "distance_to_the_next_conduction_band_of_its_spin_eV": 0.32, "hole_mass_mₑ": 4.2, "hole_masses_by_direction_mₑ": {"in the ab plane": 5.6, "along c": 2.8}, "hole_density_of_states_mass_mₑ": 9.9, "effective_density_of_valence_states_at_300_K_per_cm3": 7.8e+20, "valence_top_at": "M", "distance_to_the_next_valence_band_of_its_spin_eV": 0.2}, "structure": {"cell": {"a": 5.195, "c": 8.692}, "sites": [["Ni", "2b", 0, 0, 0], ["Sc", "2c", "1/3", "2/3", 0.25], ["I", "2d", "2/3", "1/3", 0.25], ["O", "12i", 0.0308, 0.3638, 0.6299]], "relaxed_in": "r²SCAN", "starting_structure": "a calculated one from the Alexandria database"}, "ground_state": {"method": "r²SCAN", "program": "dft", "energy_above_hull_meV_per_atom": 96, "magnetic_order": "antiferromagnetic"}, "notes_on_the_results": {"notes": ["The remaining notes are on the crystal's structure and ground state.", "Without a U, the gap in r²SCAN of a compound with moments on an open d shell can be several times too narrow."]}, "run_times": {"this_property": ["r²SCAN single point with band energies, 5 runs (18 atoms, 245 k-points, spin-polarised): from 8 s (bands at 41 k-points) to 80 s (bands at 320 k-points) on 16 vCPUs, summing to 2.6 min.", "BoltzTraP2, band interpolation and Boltzmann transport (18 atoms, 12 bands, 355 irreducible k-points): 7 s on 4 vCPUs (AMD EPYC).", "Together these used 42 vCPU-minutes."]}}